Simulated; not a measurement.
{"series": "Knocking atoms off InP(100)-(2×2), ending in P dimers with one H each, along the normal", "what_changes": "the kicked atoms", "about": "These values are gathered from the members' own records, and the series may have further members that aren't given here. A pair of members is compared in the methods that have both. The methods disagree on it if two put it in opposite orders, each by more than any stated margin, and it's otherwise too close to tell if one is within that margin. Signs are counted likewise. A percentage is null where the mean size is within the margin. Agreement between methods doesn't show that they're right.", "quantities": [{"quantity": "the least kick that takes it off, in eV", "methods_and_checks": ["Molecular dynamics in r²SCAN in VASP, on few k-points, with each threshold found to within 3%. Where surfaces are compared, each has one site, chosen for its few bonds to the host, and beside a foreign atom if any is. It needn't be the easiest site. A group's atoms all get the same velocity, and the threshold for a recoil of just one of them could be quite different. A sample was searched again in other functionals. Three thresholds in r²SCAN were checked against electron-beam damage. A threshold's largest part is the energy to free an atom, which was checked by 24 elements' cohesive energies, without zero-point or spin–orbit terms. In r²SCAN those are a mean of 0.36 eV (6%) off, and the differences between elements 0.51 eV (25%), of which 94% have the right sign. The three thresholds meet the marks that were set beforehand, and those differences miss theirs, of 20%. Neither check has a surface of this sort, so it's unchecked."], "members": [{"member": "H from atom 76, with 1 bond to P", "r²SCAN": 3.44}, {"member": "In from atom 57, with 4 bonds to P", "note": "It probably has to squeeze past another atom.", "r²SCAN": 8.19}, {"member": "PH from atom 64, with 3 bonds to In and P", "note": "Its own record lists doubts.", "r²SCAN": 6.63}]}, {"quantity": "the frozen removal energy, in eV", "methods_and_checks": ["In VASP, on few k-points. The energy to take the kicked atoms far away with every atom frozen, theirs and the slab's, as single points on the r²SCAN structure. The slab and the free atoms are each neutral, and each the lowest that a few starting spins led to. The other methods start from r²SCAN's electronic states, and only rVV10 has long-range dispersion. Nothing relaxes, so it's more than a desorption energy. It can't be measured."], "members": [{"member": "H from atom 76, with 1 bond to P", "r²SCAN": 3.36, "r²SCAN+rVV10": 3.38, "PBEsol": 3.4, "RPBE": 3.19, "HSE06": 3.39}, {"member": "In from atom 57, with 4 bonds to P", "r²SCAN": 6.48, "r²SCAN+rVV10": 6.73, "PBEsol": 6.61, "RPBE": 5.37, "HSE06": 6.74}, {"member": "PH from atom 64, with 3 bonds to In and P", "note": "Its own record lists doubts.", "r²SCAN": 4.92, "r²SCAN+rVV10": 5.09, "PBEsol": 5.21, "RPBE": 4.26, "HSE06": 5.01}], "agreement": {"margin": 0.1, "all methods": {"on_each_member's_sign": {"agree": 3, "disagree": 0}, "on_each_pair's_order": {"agree": 3, "disagree": 0}}, "r²SCAN+rVV10 against r²SCAN": {"on_each_member's_sign": {"agree": 3, "disagree": 0}, "on_each_pair's_order": {"agree": 3, "disagree": 0}, "mean_difference": 0.147, "mean_absolute_difference_as_percent_of_the_mean_size": 3.0, "mean_absolute_difference_in_changes_between_members_as_percent_of_their_mean_size": 7.4}, "PBEsol against r²SCAN": {"on_each_member's_sign": {"agree": 3, "disagree": 0}, "on_each_pair's_order": {"agree": 3, "disagree": 0}, "mean_difference": 0.153, "mean_absolute_difference_as_percent_of_the_mean_size": 3.1, "mean_absolute_difference_in_changes_between_members_as_percent_of_their_mean_size": 8.0}, "RPBE against r²SCAN": {"on_each_member's_sign": {"agree": 3, "disagree": 0}, "on_each_pair's_order": {"agree": 3, "disagree": 0}, "mean_difference": -0.647, "mean_absolute_difference_as_percent_of_the_mean_size": 13.1, "mean_absolute_difference_in_changes_between_members_as_percent_of_their_mean_size": 30.1}, "HSE06 against r²SCAN": {"on_each_member's_sign": {"agree": 3, "disagree": 0}, "on_each_pair's_order": {"agree": 3, "disagree": 0}, "mean_difference": 0.127, "mean_absolute_difference_as_percent_of_the_mean_size": 2.6, "mean_absolute_difference_in_changes_between_members_as_percent_of_their_mean_size": 7.4}}}]}